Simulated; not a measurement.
{"step": "Al(CH3CH(CH2)CH3)(Cp)* → Al(CH3CH(CH2)CH3)* + (Cp)*", "abbreviations": {"CH3CH(CH2)CH3": "isobutyl, C4H9", "Cp": "cyclopentadienyl, C5H5"}, "face": "NiAl(110)", "about": "Part of a network of reactions for the thermal atomic layer deposition of NiAl on itself. The slab was cut from the crystal at rev-vdW-DF2's lattice (a = 2.881 Å), and is 6.2 Å thick, with its lowest 50% of atoms held and Al and Ni outermost. In rev-vdW-DF2 it had the lowest surface energy of 8 endings of 5 low-index faces that aren't polar, each in its smallest cell, at chemical potentials midway between those of the film's equilibria with its two neighbouring solids. In rev-vdW-DF2's tests of this slab with Cl, CO and an adatom, a finer k-mesh than the energies' moved an energy of adsorption by up to 0.02 eV (1.2%), a wider cell (where the site was the same) by 0.01 eV (1.1%), and more held layers by 0.04 eV (2.9%), where the percentages are of those energies' mean size.", "method": "Plane-wave PAW DFT in our DFT code. rev-vdW-DF2 made the structures and vibrations, from starts that learned potentials proposed, and r²SCAN+rVV10, optB88-vdW and RPBE are single points on those structures. optB88-vdW is close kin to rev-vdW-DF2, so their agreement shows little, and RPBE has no dispersion, so it binds large fragments too weakly. A star marks what is adsorbed. Each fragment is alone in its cell on a clean face, where a film that grows is crowded and rough. Energies are electronic, with no zero-point energy unless they say so. The slab is Al56Ni56, with its lowest 56 atoms held, in a cell of 1.64 nm² by 25 Å, with a dipole correction. Its k-mesh is 2×2 shifted for structures and 3×3 for energies, which are extrapolated from a Gaussian smearing of 0.2 eV. Each energy had a search for lower electronic states. rev-vdW-DF2's also tested for a magnet, and the other methods have spin only where it found one. Wavenumbers are with the slab held still, so by the reduced mass the stretch of a bond to one of its atoms is too low, by up to about half where that atom is much the lighter. Reactants and products are each at their lowest found, and apart, from runs that aren't among those timed here. Atoms count as bonded within 1.22 times the sum of their covalent radii plus 0.1 Å, and hollows of different stacking aren't told apart.", "search": "The learned potential PET-MAD began 32 scans, and refined the lowest, which it also tried at 24 other places. Another learned potential climbed from 32 copies of the lowest tops. DFT tried 4 of the lowest paths, and a lower one may exist. Moves between sites and conformers are taken to be faster than the step. One calculator jumped between all these structures, which is the likely cause of any warning on its trajectory's energy.", "known_errors": ["Against 15 barriers of small molecules on Ru, Rh, Ir and NiAl, derived from measurements (three are those of functionals that match molecular beams, one of them RPBE), the mean absolute error was 0.41 eV (46% of the mean size) in rev-vdW-DF2, 0.50 (55%) in r²SCAN+rVV10, 0.35 (39%) in optB88-vdW and 0.16 (18%) in RPBE. On average rev-vdW-DF2 put the 7 from the gas 0.56 eV (77%) too low, the 5 splittings on the surface 0.29 eV (31%) too low and the 3 recombinations 0.28 eV (22%) too high. In rev-vdW-DF2, 29 differences between them of over 0.2 eV (0.87 on average) were 58% off, and 86% had the right sign. So rev-vdW-DF2 missed our pass mark (0.2 eV and 25%, with differences under 50% off and 85% right in sign). RPBE met it. Trends between faces are barely tested. No measured case had a halogen, a precursor or a large ligand, or was on Mo or a silicide.", "In all 26 whole reactions that were checked against tabulated enthalpies (of metal halides, carbonyls and RuO₄), all four methods put the way from the gaseous precursor to the film too far uphill, by a mean 1.6 to 1.9 eV a molecule (47% to 57% of the mean size). Their spread doesn't show this error, and how it's shared among the steps is unknown.", "A random 162 steps were searched again on PET-MAD alone, about three times as hard and from another seed. In rev-vdW-DF2 its top was over 0.1 eV lower (about 14% of a typical barrier) in 24, and that much higher in 11. Only 10 of the lower ones were converged saddles that lead to the products, and those were at most 0.5 eV lower.", "As a test of the program alone, VASP made r²SCAN+rVV10 single points on the same structures for 1099 steps of smaller fragments without spin. Its barriers differed from our DFT code's by a mean 0.004 eV (0.6% of their mean size), and by at most 0.03."], "outcome": "The top is a saddle that was converged on DFT's forces, with a negative curvature along its mode. DFT relaxations from its two sides gave the structures before and after it. Those could stop at 0.05 eV/Å, so either may be a shelf and no true minimum. The saddle's mode hardly changes the reacting Al–C distance, so it's mainly another motion, such as a turn, a slide or an approach to the slab.", "top_above_the_reactants_eV": {"rev-vdW-DF2": 0.26, "r²SCAN+rVV10": 0.1, "optB88-vdW": 0.41, "RPBE": 0.44, "range": "0.34 eV, 112% of their mean size (0.31 eV without RPBE)"}, "reaction_energy_eV": {"rev-vdW-DF2": -0.13, "r²SCAN+rVV10": -0.37, "optB88-vdW": 0.07, "RPBE": 0.05, "range": "0.44 eV, 284% of their mean size (0.44 eV without RPBE)", "signs": "differ"}, "rates": {"about": "By transition-state theory, at kT/h over the highest in free energy of the top and the two sides, with no tunnelling, diffusion or count of equivalent paths. Where two fragments meet, a constant is per site, and is to be multiplied by both coverages. The adsorbate's atoms vibrate harmonically on a rigid slab, with imaginary modes and those under 50 cm⁻¹ raised to that, which understates the entropy of what is loosely bound.", "°C": [200, 300, 400], "forward": {"rev-vdW-DF2_zero_point_change_to_the_top_eV": -0.02, "rev-vdW-DF2_prefactor_over_the_top_at_300_°C_per_s": "5.7e+11", "log10_rate_constant_per_s": {"rev-vdW-DF2": [9.2, 9.7, 10.0], "r²SCAN+rVV10": [10.9, 11.0, 11.1], "optB88-vdW": [7.6, 8.3, 8.8], "RPBE": [7.2, 8.0, 8.6], "range": [3.7, 3.0, 2.5], "range_without_RPBE": [3.3, 2.7, 2.3]}}, "backward": {"rev-vdW-DF2_zero_point_change_to_the_top_eV": 0.0, "rev-vdW-DF2_prefactor_over_the_top_at_300_°C_per_s": "3.8e+12", "log10_rate_constant_per_s": {"rev-vdW-DF2": [8.5, 9.2, 9.7], "r²SCAN+rVV10": [7.6, 8.5, 9.1], "optB88-vdW": [8.9, 9.5, 10.0], "RPBE": [8.3, 9.1, 9.6], "range": [1.3, 1.0, 0.9], "range_without_RPBE": [1.3, 1.0, 0.9]}}}, "in_rev-vdW-DF2": {"apart": {"Al(CH3CH(CH2)CH3)(Cp)*": "Al to 2 Al and 2 Ni", "Al(CH3CH(CH2)CH3)*": "Al to 2 Al and 2 Ni", "(Cp)*": "C to 1 Ni (×2); C to 1 Al; C to 1 Al and 1 Ni (×2)"}, "along_the_path": {"before": {"eV_against_the_top_on_the_structures_mesh": -0.23, "parting_Al1–C23_Å": 2.38, "bonded": "Al to 2 Al and 2 Ni; C to 1 Ni (×2); C to 1 Al and 1 Ni (×2); C to 1 Al"}, "top": {"eV_against_the_top_on_the_structures_mesh": 0.0, "parting_Al1–C23_Å": 3.02, "bonded": "Al to 2 Al and 2 Ni; C to 1 Ni (×2); C to 1 Al and 1 Ni"}, "after": {"eV_against_the_top_on_the_structures_mesh": -0.04, "parting_Al1–C23_Å": 3.07, "bonded": "Al to 2 Al and 2 Ni; C to 1 Ni (×2); C to 1 Al and 1 Ni"}}, "at_the_top": {"bonds_to_the_slab_Å": {"Al1–Ni(s)": [2.36, 2.39], "Al1–Al(s)": [2.72, 2.81], "C15–Ni(s)": [2.16], "C17–Ni(s)": [2.27], "C17–Al(s)": [2.34], "C19–Ni(s)": [2.2]}, "own_bonds_Å": {"Al1–C2": 1.98, "C2–C5": 1.54, "C5–C7": 1.53, "C5–C11": 1.53, "C15–C17": 1.45, "C17–C19": 1.48, "C19–C21": 1.43, "C15–C23": 1.44, "C21–C23": 1.41}, "bader_charge_e": 0.15, "bader_charges_e": {"Al1": 1.53, "C2": -0.69, "C5": 0.08, "C7": 0.03, "C11": 0.01, "C15": -0.13, "C17": -0.35, "C19": -0.15, "C21": -0.09, "C23": -0.2}, "work_function_eV": {"clean": 4.87, "with_it": 4.28}, "d_band_centre_of_the_bonded_atoms_when_clean_eV": -1.54, "largest_move_of_a_slab_atom_Å": 0.23, "wavenumbers_cm-1": "63i 35 43 74 93 96 99 111 139 162 198 203 208 239 241 276 355 371 424 549 554 623 647 695 728 748 759 800 801 840 862 896 930 938 941 971 994 1029 1037 1046 1049 1138 1153 1181 1218 1268 1303 1312 1315 1347 1359 1366 1382 1386 1432 1437 1448 1453 2853 2901 2916 2930 2944 2972 2990 2997 3002 3017 3089 3100 3111 3119", "structure_Å": "Al1 0.00 0.00 1.73; C2 0.21 -0.39 3.66; H3 1.16 0.10 3.97; H4 -0.58 0.07 4.27; C5 0.28 -1.91 3.93; H6 0.89 -2.39 3.14; C7 0.95 -2.20 5.27; H8 0.39 -1.73 6.10; H9 1.98 -1.81 5.30; H10 1.00 -3.28 5.46; C11 -1.12 -2.53 3.88; H12 -1.08 -3.62 4.00; H13 -1.75 -2.11 4.69; H14 -1.63 -2.32 2.92; C15 -1.20 4.00 2.12; H16 -0.39 4.64 2.45; C17 -2.54 4.47 1.86; H18 -2.84 5.48 2.18; C19 -3.46 3.33 2.00; H20 -4.49 3.45 2.33; C21 -2.66 2.21 2.40; H22 -3.06 1.24 2.68; C23 -1.31 2.61 2.49; H24 -0.52 2.06 3.00; Al(s) 1.20 -1.60 -0.12; Al(s) -1.22 1.81 -0.04; Ni(s) -1.21 -0.71 -0.16; Ni(s) 1.13 0.95 -0.15; Ni(s) -1.24 4.39 0.00; Al(s) -3.61 5.17 -0.10; Ni(s) -3.64 2.58 -0.06"}}, "notes": ["Whatever has over nine atoms other than H is in a wider cell than the rest. Each energy is taken against its own cell's clean slab."], "run_times": ["a search for a fragment's poses with the learned potential PET-MAD (136 atoms): 1,981 s on 16 vCPUs (Intel Xeon).", "a search for a step's saddles with the learned potential PET-MAD (136 atoms): 2,819 s on 16 vCPUs (AMD EPYC).", "rev-vdW-DF2 search for a saddle and its ends in our DFT code, with the learned potential PET-MAD choosing the steps, 2 runs (136 atoms): 1,106 to 1,396 s each on 16 vCPUs (AMD EPYC).", "rev-vdW-DF2 relaxation of a slab in our DFT code (112 atoms): 39 s on 16 vCPUs (AMD EPYC).", "rev-vdW-DF2 single point on a slab in our DFT code, with a search for lower electronic states, 3 runs (112 to 136 atoms): 30 to 551 s each on 16 vCPUs (AMD EPYC).", "r²SCAN+rVV10 single point on a slab in our DFT code, with a search for lower electronic states, 2 runs (112 to 136 atoms): 181 to 393 s each on 16 vCPUs (AMD EPYC).", "optB88-vdW single point on a slab in our DFT code, with a search for lower electronic states, 2 runs (112 to 136 atoms): 49 to 121 s each on 16 vCPUs (AMD EPYC).", "RPBE single point on a slab in our DFT code, with a search for lower electronic states, 2 runs (112 to 136 atoms): 39 to 101 s each on 16 vCPUs (AMD EPYC).", "searches for saddles and their ends with a learned potential, and not DFT (136 atoms): 34 s on one shared H100.", "rev-vdW-DF2 force constants of an adsorbate by finite differences in our DFT code, 4 runs (136 atoms): 1,513 to 1,601 s each on 16 vCPUs (AMD EPYC)."]}